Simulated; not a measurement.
{"formula": "VFePd6", "space_group": "P4/mmm", "property": "relaxed structure and formation energy", "method": {"name": "r²SCAN", "program": "dft", "known_error": "On magnetic metals in our tests, it missed measured formation enthalpies by 0.08 eV per atom and volumes by 2% on average. Its competing phases and elements may have used any of our builds. Put on one zero, their energies agreed within 0.13 meV per atom in nine of ten, but about one magnetic run in fifty ended in another state."}, "notes": ["A learned potential took the relaxation's first steps, and DFT finished it. No distortion of lower symmetry was looked for, except any that an order of spins or orbitals brings, so the crystal may be unstable against one.", "The hull is built from a list of measured and predicted phases of these elements, in the same method. Most of those were relaxed by a learned potential and then loosely by DFT, which in a few left the potential's cell as it was.", "In our tests the cohesive energies of 22 transition metals missed by 0.4 eV per atom on average, and a compound carries its elements' errors in proportion.", "The states at the Fermi level are averaged over about 0.1 eV.", "A label such as Pd1 counts that element's sites, in the structure's order.", "The formation energy is relative to bcc V, ferromagnetic bcc Fe and fcc Pd (ferromagnetic in r²SCAN, unlike the real metal; the moments lower that metal by about 10 meV per Pd atom).", "Our list of phases has no other structure of this formula, so none was compared.", "r²SCAN puts the magnetic metals Cr, Fe and Co too low in energy beside many of their compounds, so one that has been made can seem unstable, most of all where that element is among its competing phases. In our tests, the formation energies of CoSb, Co₂P, Zr₂Co, HfCo₂, FeGe, FeSi and Cr₃Si lay about 0.1 to 0.2 eV per atom above measured ones, but those of Pt's alloys with Cr or Fe (CrPt₃, FePt, FePt₃ and Fe₃Pt) lay about as far below.", "r²SCAN can give a metal moments that are too large, or that the real one lacks, and can choose the wrong order."], "structure": {"cell": {"a": 3.857, "c": 7.767}, "sites": [["V", "1a", 0, 0, 0], ["Fe", "1b", 0, 0, 0.5], ["Pd", "1c", 0.5, 0.5, 0], ["Pd", "1d", 0.5, 0.5, 0.5], ["Pd", "4i", 0, 0.5, 0.2495]], "relaxed_in": "r²SCAN", "before_relaxation": {"source": "a calculated one from the Alexandria database", "space_group": "P4/mmm", "cell": {"a": 3.894, "c": 7.792}, "sites": [["V", "1a", 0, 0, 0], ["Fe", "1b", 0, 0, 0.5], ["Pd", "1c", 0.5, 0.5, 0], ["Pd", "1d", 0.5, 0.5, 0.5], ["Pd", "4i", 0, 0.5, 0.2481]]}}, "values": {"formation_energy_eV_per_atom": -0.219, "energy_above_hull_meV_per_atom": 1, "cohesive_energy_eV_per_atom": 4.46, "band_gap_eV": 0.0, "states_at_fermi_level_per_eV_per_atom": 0.62, "unenhanced_sommerfeld_coefficient_mJ_per_K2_per_mol_of_atoms": 1.45, "density_g_per_cm3": 10.71, "volume_Å3_per_atom": 14.44, "magnetic_order": "ferromagnetic", "kind_of_order_is_decided_in_this_method": true, "net_moment_μB_per_formula_unit": 5.96, "dimensions_of_bonding": 3, "is_polar": false, "nearest_neighbours_Å": {"Fe–Pd": 2.73, "Pd–Pd": 2.73, "V–Pd": 2.73}, "neighbours": {"V": "12 Pd at 2.73 Å [cuboctahedron]", "Fe": "12 Pd (4 at 2.73 and 8 at 2.74 Å) [cuboctahedron]", "Pd1": "4 V at 2.73 Å and 8 Pd at 2.73 Å [cuboctahedron]", "Pd2": "4 Fe at 2.73 Å and 8 Pd at 2.74 Å [cuboctahedron]", "Pd3": "8 Pd (6 at 2.73 and 2 at 2.74 Å), 2 V at 2.73 Å and 2 Fe at 2.74 Å [cuboctahedron]"}, "shortest_distances_of_other_pairs_Å": {"V–V": 3.86, "Fe–Fe": 3.86, "V–Fe": 3.88}, "lowest_mixture_of_other_formulas": [{"formula": "VPd3", "space_group": "I4/mmm", "share_of_atoms": 0.438, "formation_energy_eV_per_atom": -0.278, "structure_is_from": "the Materials Project"}, {"formula": "Fe2Pd7", "space_group": "Fmmm", "share_of_atoms": 0.422, "formation_energy_eV_per_atom": -0.157, "structure_is_by_analogy": true}, {"formula": "VFe2Pd6", "space_group": "Fmmm", "share_of_atoms": 0.141, "formation_energy_eV_per_atom": -0.229, "structure_is_from": "Alexandria"}], "energy_above_that_mixture_meV_per_atom": 1}, "notes_on_the_results": {"notes": ["The relaxed crystal is itself among the listed phases, one built by analogy with a form of MnFePd₆."]}, "run_times": {"relaxation_and_ground_state": ["The learned potential PET-OMat, first guess at the structure, which DFT may not use (8 atoms): 8 s on 4 vCPUs (AMD EPYC).", "r²SCAN single point, 12 runs: from 8 s (8 atoms, 384 k-points, light settings) to 44 s (16 atoms, 196 k-points, spin-polarised, light settings) on 4 vCPUs (AMD EPYC), summing to 4.5 min.", "r²SCAN single point, 6 runs (spin-polarised): from 17 s (16 atoms, 192 k-points, light settings) to 37 s (32 atoms, 96 k-points, light settings) on 16 vCPUs (AMD EPYC), summing to 2.5 min.", "r²SCAN relaxation, 3 runs (spin-polarised): from 12 s (8 atoms, 384 k-points, 5 steps) to 49 s (16 atoms, 392 k-points, 4 steps) on 16 vCPUs (AMD EPYC), summing to 1.7 min.", "r²SCAN single point with band energies (8 atoms, 810 k-points, bands at 175 k-points, spin-polarised): 19 s on 16 vCPUs (AMD EPYC).", "Together these used 91 vCPU-minutes."]}}